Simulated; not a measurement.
{"formula": "Na2Cu2HfSe4", "space_group": "C2/m", "property": "spin–orbit splittings at the band edges", "method": {"name": "r²SCAN with spin–orbit coupling", "program": "dft", "known_error": "In our tests on 11 semiconductors with no atom heavier than tellurium, r²SCAN's split-off energies were typically 5% under the measured ones (in Carrier and Wei, arXiv:cond-mat/0403409), while its gaps are usually too narrow, and its spin splittings have had only one test against measurement (Sakano et al., arXiv:1205.3005)."}, "notes": ["The bands, and so the gap, were made self-consistent with spin–orbit coupling, with no atom moved.", "The crystal has an inversion, which with time reversal keeps every level twofold, so no band's spins are split.", "The remaining notes are on the crystal's structure and ground state.", "r²SCAN puts Cu's and Ag's filled d levels too high, so such a compound's gap is typically 0.6 to 1.1 eV too narrow, and can close."], "values": {"r²SCAN_gap_without_the_coupling_eV": 0.08, "r²SCAN_gap_with_the_coupling_eV": 0.08, "valence_top_at": "Γ", "conduction_bottom_at": "Γ", "valence_spin_splitting_meV": 0, "valence_spin_splitting_coefficient_α_eV_Å": 0, "conduction_spin_splitting_meV": 0, "conduction_spin_splitting_coefficient_α_eV_Å": 0}, "structure": {"cell": {"a": 14.226, "b": 3.863, "c": 7.375, "beta": 112.46}, "sites": [["Na", "4i", 0.1381, 0, 0.5659], ["Cu", "4i", 0.3152, 0, 0.0102], ["Hf", "2a", 0, 0, 0], ["Se", "4i", 0.203, 0, 0.2061], ["Se", "4i", 0.4886, 0, 0.2469]], "relaxed_in": "r²SCAN", "starting_structure": "a calculated one, made by putting other elements into a structure from the Materials Project or the Crystallography Open Database and relaxing it with the learned potential PET-OMat"}, "ground_state": {"method": "r²SCAN", "program": "dft", "energy_above_hull_meV_per_atom": 16, "magnetic_order": "none"}, "notes_on_the_results": {"notes": ["Without the coupling, neither edge is a threefold level that lies clear of the other bands, so no split-off energy is given."]}, "run_times": {"this_property": ["r²SCAN+SOC single point with band energies (9 atoms, 144 k-points, with a search for the band edges over many further k-points): 27 s on 16 vCPUs (Intel Xeon)."]}}